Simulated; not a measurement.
{"formula": "ZnCr2O4", "space_group": "Fd-3m", "property": "surface energy and band edges", "of": {"face": "(1 1 1)", "termination": "half a plane of Cr, with Zn at 0.60 Å beneath it as cut"}, "method": {"name": "r²SCAN+U (U = 1 eV on Cr) on a slab, with HSE06 for the band edges that are marked so", "program": "dft"}, "notes": ["The cut leaves half of one plane on each side, and a face that ends in a whole plane can have very different values.", "The cut breaks 10.0 Cr–O (1.99 to 2.00 Å) and 6.7 Zn–O (1.96 Å) bonds per nm², for the two new faces together.", "With a U, the d or f electrons at a face may have several states, and no other was sought.", "The slab is bare and stoichiometric. A learned potential (PET-OMat) chose its cut and starting positions, from which r²SCAN+U relaxed it, with its middle held.", "The remaining notes are on the crystal's structure and ground state.", "In our tests on oxides, the gap in r²SCAN with a U missed measured ones by 0.5 eV on average, and was about as often too wide as too narrow.", "r²SCAN+U can choose the wrong magnetic order, or give one to a crystal that really has none."], "caution": "Some of these results are doubtful; see the notes after them.", "values": {"surface_energy_J_per_m2": null, "ionisation_energy_eV": null, "electron_affinity_eV": null}, "structure": {"origin_choice": 2, "cell": {"a": 8.33}, "sites": [["Zn", "8a", 0.125, 0.125, 0.125], ["Cr", "16d", 0.5, 0.5, 0.5], ["O", "32e", 0.2612, 0.2612, 0.2612]], "relaxed_in": "r²SCAN+U (U = 1 eV on Cr)", "starting_structure": "a measured one from the Crystallography Open Database", "slab": {"atoms": 140, "thickness_A": 24.0, "surface_cell": {"a": 5.88, "b": 10.22, "gamma": 90.0}}}, "ground_state": {"method": "r²SCAN+U", "program": "dft", "energy_above_hull_meV_per_atom": 0, "magnetic_order": "antiferromagnetic"}, "notes_on_the_results": {"notes": ["The slab, or the cell that it's set against, may not have kept the crystal's state of spins and orbitals, since the slab has under a quarter of that cell's gap. So its figures are unreliable, and none is given as a value.", "The remaining notes are on the crystal's structure and ground state.", "In its magnetic order, a distortion strains the crystal by up to 0.3%, which is averaged out in the structure that is given."], "on_the_method": {"known_error": "None applies, since it gives no value."}}, "run_times": {"this_property": ["The learned potential PET-OMat, first guess at the structure, which DFT may not use (28 atoms): 11 s on 4 vCPUs (AMD EPYC).", "The learned potential PET-OMat, screening and relaxations of candidate slabs, 5 runs: from 77 s (at most 96 atoms, 1 face) to 5.1 min (at most 200 atoms, 4 faces) on 16 vCPUs (AMD EPYC), summing to 14 min.", "r²SCAN+U single point, 19 runs (spin-polarised): from 18 s (28 atoms, 105 k-points) to 20 min (84 atoms, 100 k-points, cell with vacuum) on 16 vCPUs (AMD EPYC), summing to 91 min.", "r²SCAN+U single point, 4 runs (28 atoms, spin-polarised): from 24 s (48 k-points) to 43 s (40 k-points) on 4 vCPUs (AMD EPYC), summing to 2.2 min.", "r²SCAN+U single point, 5 runs (spin-polarised, cell with vacuum): from 15 min (140 atoms, 60 k-points) to 44 min (196 atoms, 30 k-points) on 32 vCPUs, summing to 1.8 h.", "r²SCAN+U relaxation in a fixed cell, 6 runs (spin-polarised, cell with vacuum): from 44 s (56 atoms, 6 k-points, 5 steps) to 20 min (196 atoms, 6 k-points, 7 steps) on 16 vCPUs (AMD EPYC), summing to 41 min.", "r²SCAN+U relaxation in a fixed cell (140 atoms, 28 k-points, spin-polarised, cell with vacuum, 6 steps): 15 min on 32 vCPUs (AMD EPYC).", "r²SCAN+U single point with band energies (140 atoms, 60 k-points, bands at 22 k-points, spin-polarised, cell with vacuum): 20 min on 32 vCPUs (AMD EPYC).", "r²SCAN+U single point with band energies (28 atoms, 32 k-points, bands at 1 k-point, spin-polarised): 19 s on 4 vCPUs (AMD EPYC).", "r²SCAN+U single point with band energies, 2 runs (spin-polarised, cell with vacuum): 3.1 min (84 atoms, 12 k-points, bands at 22 k-points) and 22 min (196 atoms, 9 k-points, bands at 14 k-points) on 16 vCPUs (AMD EPYC).", "HSE06 single point, 3 runs (spin-polarised): from 37 s (28 atoms, 32 k-points) to 21 min (140 atoms, 4 k-points, cell with vacuum) on 16 vCPUs (AMD EPYC), summing to 26 min.", "HSE06 single point (84 atoms, 8 k-points, spin-polarised, cell with vacuum): 9.8 min on 32 vCPUs (AMD EPYC).", "Together these used 136 vCPU-hours.", "These runs were for 8 cuts of its faces together."]}}